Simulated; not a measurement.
{"formula": "Ba3Bi2(PO4)4", "space_group": "C2/c", "property": "point defect", "of": {"defect": "Bi on Ba's site", "site": ["Ba", "4e", 0, 0.0548, 0.25]}, "method": {"name": "r²SCAN supercell at one k-point, searched from several starting structures in PBEsol, relaxed in VASP, given its energies by single points in our DFT code, corrected for its size, and set against HSE06's band edges", "program": "VASP 6.6.1 for the supercells' structures, with our DFT code for their energies, our DFT code for the band edges and the permittivity, and pydefect 0.10.1 for the correction", "known_error": "This sort of defect wasn't checked systematically, but donors' levels deeper than 0.1 eV were 0.4 eV from measured ones on average, and anion vacancies' 0.6 eV; formation energies were 0.5 eV off for Schottky and Frenkel pairs, nearly all in halides, and a like calculation of neutral oxygen vacancies was 0.8 eV off. All those tests but the oxygen vacancies' had VASP's energies for the supercells, and not our DFT code's. The cells weren't relaxed again in our DFT code, which would usually change the energies only slightly. A capture's relaxation and emission peak are more sensitive to that."}, "notes": ["The remaining notes are on the crystal's structure and ground state.", "With spin–orbit coupling a gap in r²SCAN is usually too narrow, so it needn't be nearer the real one than the gap without."], "caution": "Some of these results are doubtful; see the notes after them.", "structure": {"cell": {"a": 20.474, "b": 8.804, "c": 8.739, "beta": 109.99}, "sites": [["Ba", "4e", 0, 0.0548, 0.25], ["Ba", "8f", 0.2166, 0.0622, 0.7744], ["Bi", "8f", 0.0812, 0.4418, 0.6843], ["P", "8f", 0.1112, 0.2127, 0.9876], ["P", "8f", 0.1447, 0.3061, 0.4508], ["O", "8f", 0.0651, 0.319, 0.4031], ["O", "8f", 0.0737, 0.0889, 0.0467], ["O", "8f", 0.0795, 0.3736, -0.0034], ["O", "8f", 0.0949, 0.1934, 0.7987], ["O", "8f", 0.1695, 0.4263, 0.3517], ["O", "8f", 0.1733, 0.358, 0.6347], ["O", "8f", 0.1708, 0.1485, 0.4386], ["O", "8f", 0.1896, 0.2079, 0.0731]], "relaxed_in": "r²SCAN", "starting_structure": "a measured one from the Crystallography Open Database"}, "values": {"host_band_gap_eV": 5.54, "stable_charges": [1, 0, -1], "transition_levels": [{"charges": "+1/0", "above_valence_band_eV": 3.8, "below_conduction_band_eV": 1.73, "kind": "electron localised at the defect"}, {"charges": "0/-1", "above_valence_band_eV": null, "below_conduction_band_eV": null}], "formation_energy_with_fermi_level_at_valence_band_top_eV": {"+3": -1.96, "+1": -2.7, "0": 1.1, "-1": 5.63}, "formation_energy_with_fermi_level_in_mid_gap_eV": 0.07, "growth_for_these_energies": {"favours_the_defect": "most", "chemical_potentials_from_elements_at_0_K_eV": {"Bi": 0.0, "Ba": -5.4}, "in_equilibrium_with": ["elemental Bi", "solid BiPO₄ from the Materials Project"]}, "opposite_growth": {"chemical_potentials_from_elements_at_0_K_eV": {"Bi": -2.19, "Ba": -6.66}, "in_equilibrium_with": ["O₂ gas at 1000 K and 1 bar", "solid Ba₃(PO₄)₂ from the Materials Project", "solid Ba₂P₂O₇ from the Materials Project"], "adds_to_formation_energy_eV": 0.93}, "unpaired_electrons": {"+1": 0, "0": 1, "-1": 0}, "capture_of_a_carrier": {"charge_before": 0, "captures": "hole", "zero_phonon_line_eV": 3.8, "relaxation_energy_eV": 1.54, "mean_phonon_energy_meV": 46, "huang_rhys_factor": null, "classical_barrier_to_nonradiative_capture_eV": 0.83, "emission_peak_if_radiative_eV": 2.26, "emission_width_at_300_K_eV": 0.74}}, "ground_state": {"method": "r²SCAN", "program": "our DFT code", "energy_above_hull_meV_per_atom": 0, "magnetic_order": "none"}, "notes_on_the_results": {"notes": ["Charges from +3 to −1 were calculated, in a supercell of 100 atoms whose images lie 11.1 Å apart. There, at one mean-value k-point, away from Γ, VASP relaxed 19 defect structures with PBEsol, and then, with r²SCAN, the best at each charge that the defect held. A relaxation stops, often at its first step in the second functional, once it is predicted to gain under 4 meV more in the first or 8 meV in the second, and that gain is counted. One that runs out of steps may have up to 50 meV left. The size correction (after Kumagai and Oba) uses a static permittivity of 9 to 26 by axis. Of two sites it is on the one that is lowest at a charge of +3, by 0.39 eV in PBEsol. Its other charges were started only there, and on another site its levels may differ.", "Aligned by the mean electrostatic potential, HSE06's valence-band top lies 0.80 eV below r²SCAN's, and its conduction-band bottom 0.26 eV above r²SCAN's, whose gap is 4.48 eV with the supercell's settings. These values leave out spin–orbit coupling, which narrows the ground state's gap by 0.78 eV. Unless it is said below, a deep level stays put while those edges move, so its depth changes by that edge's shift.", "The formation energies and levels are from single points in our DFT code with r²SCAN, at the same k-point, on the structures that VASP relaxed: the perfect cell's and the defect's at charges of +3, +1, 0 and −1, and also as the trapped electron distorts it. The elements' energies are our DFT code's too, as the chemical potentials are. The structures, the spins, the orbitals that decide which states count and the relaxation that follows a capture are VASP's. So are r²SCAN's own gap and band edges above, and the energy by which the perfect crystal traps a carrier, which therefore compares only roughly with the energies here. Any other structure's energy is VASP's, plus the two codes' difference at the nearest of those charges.", "At the level (+1/0) the electron is localised on a single Bi (one with 5 O neighbours). Its energy is taken from the orbital that it fills, in the distorted cell with that orbital empty, since r²SCAN would spread it out, and moves with the conduction-band bottom from r²SCAN to HSE06. The level (0/−1) isn't settled, since if the localised electron comes out too deep, it comes out too near the conduction band. The crossing (+1/−1) doesn't depend on that, and lies 4.16 eV above the valence-band top.", "At a charge of +1, it has 8 O at 2.35 to 3.02 Å, where Ba had 8 O at 2.71 to 2.86 Å. At a charge of −1, it has 7 O at 2.30 to 2.93 Å, where Ba had 8 O at 2.71 to 2.86 Å (of which 1 O is now 3.08 Å away), and lies 0.3 Å off the site. At a charge of 0 the defect has the localised electron. 68% of its orbital is on one Bi, with 8% on one O nearby. The Bi's 5 bonds to O, of 2.20 to 2.66 Å, change by between −0.06 and +0.49 Å. The Bi moves 0.29 Å relative to those neighbours.", "At a charge of 0 the defect can capture a hole from the valence-band top, which frees 3.80 eV. The atoms then move, by 8.3 amu^½ Å in mass-weighted distance, and give 1.54 eV to phonons, so the emission peaks at 2.26 eV. Of that relaxation, 0.39 eV is the correction for the cell's size, mostly for the ions' polarisation beyond it. The motion and its forces are only those within the cell. By the forces that set off that motion, the phonons' mean energy is 46 meV, and so the Huang–Rhys factor is 33. That makes the band 0.63 eV wide at half its height in the cold, and 0.74 eV at 300 K. The two states' parabolas cross 0.83 eV up, which is the classical barrier to capture without light. Any error in HSE06's gap passes into these energies. Stiff modes rule the phonons' mean energy, and far softer ones the atoms' motion, so that Huang–Rhys factor can't be trusted. The hole is taken from its band's edge, though by this method it first traps itself in this crystal, by 1.18 eV, which would lower the zero-phonon line by as much. In our tests in GaN, this method's emission peaks were 0.15 to 0.9 eV too low.", "By this method an electron also traps itself in the perfect crystal, by 1.32 eV, so no more than the rest of its depth binds it to the defect.", "These numbers aren't settled, and are only for information. Counted from the valence-band top, the runs put the level (0/−1) at 4.53 eV.", "O₂ is taken as no richer than at 1000 K and 1 bar, and all else is at 0 K. With the Fermi level less than 2.70 eV above the valence-band top its energy is below zero, so it would form until it had pushed the Fermi level back.", "At a charge of +3, where it isn't stable, the last carriers may be the band's own, which only so small a cell holds near the defect. Only the nearest neighbours are listed, so longer bonds may be left out. In such a compound of Bi, HSE06's gap may be too wide as well as too narrow, and the levels' depths err with it. The edges' error also passes into the formation energies of charged states, and of those with a shallow or localised carrier.", "The remaining notes are on the crystal's structure and ground state.", "The ground state's band edges weren't searched for again with spin–orbit coupling, so its gap with that may be too wide.", "Without spin–orbit coupling, a wide gap in r²SCAN of an oxide of Bi is typically within about 10% of the measured edge of absorption."]}, "run_times": {"this_property": ["Our DFT code, r²SCAN single point (50 atoms, 16 k-points): 9 s on 16 vCPUs (AMD EPYC).", "Our DFT code, r²SCAN single point, 6 runs (100 atoms, 1 k-point): from 30 s to 6.7 min (both of those: charged cell) on 4 vCPUs (Intel Xeon), summing to 11 min.", "Our DFT code, HSE06 single point with band energies (50 atoms, 9 k-points, bands at 2 k-points): 3.1 min on 16 vCPUs (AMD EPYC).", "Our DFT code, r²SCAN single point with band energies (50 atoms, 32 k-points, bands at 4 k-points): 10 s on 16 vCPUs (AMD EPYC).", "Our DFT code, r²SCAN DFPT Γ-point phonons, permittivity and Born charges with their ground state (50 atoms, 16 k-points, further k-points of its own for the field's response): 2.1 min on 16 vCPUs (AMD EPYC).", "pydefect, finite-size charge corrections, 30 runs: 2 to 5 s each on 4 vCPUs, summing to 77 s.", "Our DFT code, r²SCAN single point with band energies (50 atoms, 32 k-points, bands at 12 k-points): 80 s on 4 vCPUs (Intel Xeon).", "Its runs, timed or not, include those on the perfect crystal, and any on an element, but not those behind its hull of competing phases."]}}